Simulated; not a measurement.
{"formula": "YPt2Sn", "space_group": "P6_3/mmc", "property": "surface energy and work function", "of": {"face": "(1 0 -1 0)", "terminations": ["YPt2, with YPt2 at 1.31 Å beneath it as cut", "2 Sn, with YPt2 at 1.31 Å beneath it as cut"]}, "method": {"name": "r²SCAN on a slab", "program": "dft", "known_error": "In our r²SCAN tests, work functions were 0.2 eV too low on average and up to 0.7 (37 faces of 16 crystals), and five elements' mean surface energies within 21% of measurement; compounds' are untested."}, "notes": ["The surface stress is rough: in our test on one face of a metal, it went from 0.8 to 1.9 N/m with the mesh and the thickness.", "The cut breaks 14.6 Pt–Sn (2.73 Å), 14.6 Y–Sn (3.46 Å), 9.7 Y–Pt (3.00 Å) and 4.9 Pt–Pt (3.07 Å) bonds per nm², for the two new faces together.", "The slab's two sides differ, so its energy and stress are their means, and any pair of numbers is in the order of the terminations.", "The slab is bare and stoichiometric. A learned potential (PET-OMat) chose its cut and starting positions, from which r²SCAN relaxed it, with its middle held. A reconstruction may have been missed, and no other thickness was tried.", "The values leave out spin–orbit coupling."], "caution": "The crystal's structure or ground state is in some doubt; see the notes after the results.", "values": {"mean_surface_energy_J_per_m2": 1.43, "work_function_eV": [3.67, 4.42], "mean_tensile_surface_stress_averaged_over_directions_N_per_m": 1.4, "outer_atoms_move_out_from_slab_middle_A": [{"Y": -0.19, "Pt": -0.19}, {"Sn": 0.04}]}, "structure": {"cell": {"a": 4.526, "c": 9.097}, "sites": [["Y", "2c", "1/3", "2/3", 0.25], ["Pt", "4f", "1/3", "2/3", 0.5882], ["Sn", "2a", 0, 0, 0]], "relaxed_in": "r²SCAN", "starting_structure": "a calculated one from the Materials Project", "slab": {"atoms": 24, "thickness_A": 11.8, "surface_cell": {"a": 4.53, "b": 9.1, "gamma": 90.0}}}, "ground_state": {"method": "r²SCAN", "program": "dft", "energy_above_hull_meV_per_atom": 0, "magnetic_order": "none"}, "notes_on_the_results": {"notes": ["Another cut of this face gives 1.45 J/m².", "The remaining notes are on the crystal's structure and ground state.", "Learned potentials relaxed some other structures of this formula and put them higher, and DFT didn't calculate them, so one may still be lower."]}, "run_times": {"this_property": ["The learned potential PET-OMat, first guess at the structure, which DFT may not use (8 atoms): 11 s on 4 vCPUs (AMD EPYC).", "The learned potential PET-OMat, screening and relaxations of candidate slabs, 4 runs (at most 112 atoms): from 29 s (1 face) to 3.9 min (13 faces) on 16 vCPUs (AMD EPYC), summing to 6.0 min.", "r²SCAN relaxation in a fixed cell, 5 runs (cell with vacuum): from 18 s (16 atoms, 64 k-points, 5 steps) to 2.3 min (32 atoms, 40 k-points, 6 steps) on 16 vCPUs (AMD EPYC), summing to 5.3 min.", "r²SCAN single point, 6 runs: from 24 s (16 atoms, 144 k-points, cell with vacuum) to 73 s (32 atoms, 84 k-points, cell with vacuum) on 16 vCPUs (AMD EPYC), summing to 4.7 min.", "r²SCAN single point, 3 runs (8 atoms): from 17 s (1,152 k-points) to 57 s (1,224 k-points) on 4 vCPUs (AMD EPYC), summing to 2.2 min.", "Together these used 4.4 vCPU-hours.", "These runs were for 5 cuts of its faces together."]}}